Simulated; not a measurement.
{"formula": "Sr3Au4Zn2", "space_group": "C2/m", "property": "Mössbauer parameters", "of": {"nucleus": "197Au"}, "method": {"name": "r²SCAN", "program": "dft", "known_error": "Those of linear gold(I) were 11 to 38% too small, and those of square-planar gold(III) up to 1.9 mm/s off, most of all where the measured one is near zero."}, "notes": ["Spin–orbit coupling is left out, which can move the gradients at and beside Au. In our tests it moved some heavy elements' by next to nothing, and Bi's in Bi₂Se₃ by over half.", "The line was fitted to shifts from −1.47 to +2.45 mm/s, so one outside that range may be further off."], "structure": {"cell": {"a": 11.284, "b": 4.622, "c": 9.022, "beta": 110.29}, "sites": [["Sr", "2a", 0, 0, 0], ["Sr", "4i", 0.3629, 0, 0.31], ["Au", "4i", 0.0971, 0, 0.4156], ["Au", "4i", 0.2818, 0, 0.9258], ["Zn", "4i", 0.3359, 0, 0.6666]], "relaxed_in": "r²SCAN", "starting_structure": "a calculated one from the Alexandria database"}, "values": {"sites": {"Au1": {"isomer_shift_mm_per_s": null, "quadrupole_splitting_mm_per_s": 1.26, "Vzz_1e21_V_per_m2": 11.1, "asymmetry": 0.65, "Vzz_axis": "at 85° to its shortest bond (to Zn)"}, "Au2": {"isomer_shift_mm_per_s": null, "quadrupole_splitting_mm_per_s": 2.9, "Vzz_1e21_V_per_m2": 26.4, "asymmetry": 0.47, "Vzz_axis": "at 81° to its shortest bond (to Zn)"}}}, "ground_state": {"method": "r²SCAN", "program": "dft", "energy_above_hull_meV_per_atom": 0, "magnetic_order": "none"}, "notes_on_the_results": {"notes": ["The parameters are for atoms at rest. Velocities are for the γ ray of 77.3 keV. The splitting has the sign of eQVzz, for the ground level's tabulated quadrupole moment Q of +547 mb (Stone, IAEA, INDC(NDS)-0833, 2021). A site's number counts its element's sites in the structure's order.", "At Au1 the isomer shift comes out as +5.35 mm/s.", "At Au2 the isomer shift comes out as +6.14 mm/s.", "By Löwdin's projections in the DFT code, Au1's d orbitals hold 9.74 electrons, and dxy + dx²−y² − (dxz + dyz)/2 − dz² is −0.01, with z along the axis of Vzz; Au2's d orbitals hold 9.73 electrons, and dxy + dx²−y² − (dxz + dyz)/2 − dz² is −0.01, with z along the axis of Vzz. These counts move charge from anions to cations, so they compare only between sites with like neighbours, and to about 0.03 electron. A positive imbalance makes Vzz more positive, but uneven p orbitals, which aren't counted, often outweigh it.", "The isomer shift is against a source in Pt, from the density at the nucleus by a straight line that is fitted to the measured shifts of 12 sites. It misses those by nearly a fifth of their range, so the shift isn't given as a value."]}, "run_times": {"this_property": ["r²SCAN single point with electric field gradients (9 atoms, 1,920 k-points): 43 s on 16 vCPUs (Intel Xeon).", "r²SCAN single point with electric field gradients on a coarser k-mesh as a check (9 atoms, 972 k-points): 2.9 min on 4 vCPUs (Intel Xeon).", "r²SCAN single point (9 atoms, 480 k-points): 16 s on 16 vCPUs (AMD EPYC).", "Together these used 27 vCPU-minutes."]}}